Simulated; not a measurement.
{"series": "A free film of a compound in the phase monoclinic (P2₁/c) with (001) faces, 2 layers of cations thick, at its crystal's own lattice, bare", "what_changes": "the compound", "about": "These values are gathered from the members' own records, and the series may have further members that aren't given here. A pair of members is compared in the methods that have both. The methods disagree on it if two put it in opposite orders, each by more than any stated margin, and it's otherwise too close to tell if one is within that margin. Signs are counted likewise. A percentage is null where the mean size is within the margin. Agreement between methods doesn't show that they're right.", "quantities": [{"quantity": "the mean surface energy of its two faces, in J/m²", "methods_and_checks": ["Single points, in VASP unless another code is named, on r²SCAN+rVV10 structures that the learned potential PET-MAD searched, at 0 K with static nuclei. One-shot HSE06 is HSE06's energy and levels on r²SCAN+rVV10's orbitals, without self-consistency. r²SCAN+rVV10's bare surface energies, as means over Wulff shapes, against 17 measured on oxides, nearly all by calorimetry on powders: 28% off on average (our mark is 25%), and 7 are too large in size; the changes between them are 79% off (mark 50%), and 37 of 49 go the right way. This missed our marks. The measurements disagree too: monoclinic ZrO2 has 3.45 J/m² by its heat of solution (Radha et al., 2009), and 1.93 by that of adsorbing water (Drazin and Castro, 2015). r²SCAN+rVV10's shifts of the outer atoms, against 18 from diffraction on TiO2, Al2O3, MgO and ZnO: 64% off on average (our mark is 40%), and 12 are too large in size; 16 of 18 have the right sign. This missed our marks. A search with twice the effort, from another seed, found a lower form, by over 0.02 J/m², in 0 of 40 bare films that keep their phase. The largest gain was 0.00 J/m², or 0% of their mean surface energy. The records give the forms so found, but a film with no such start may have missed as much."], "members": [{"member": "HfO2", "note": "A film that we count as having left this phase is 0.49 J/m² lower in r²SCAN+rVV10. Any faces with which it leaves its phase are passed over, so its faces needn't be those that it has at other thicknesses.", "r²SCAN+rVV10": 2.244, "r²SCAN": 2.011, "PBEsol": 1.905, "LDA": 2.168, "one-shot HSE06": 1.861, "HSE06": 1.856}, {"member": "ZrO2", "note": "A film that we count as having left this phase is 0.43 J/m² lower in r²SCAN+rVV10. Any faces with which it leaves its phase are passed over, so its faces needn't be those that it has at other thicknesses.", "r²SCAN+rVV10": 2.022, "r²SCAN": 1.807, "PBEsol": 1.727, "LDA": 1.99, "one-shot HSE06": 1.697, "HSE06": 1.697, "PBEsol in Quantum ESPRESSO": 1.741}, {"member": "Hf0.5Zr0.5O2", "note": "A film that we count as having left this phase is 0.45 J/m² lower in r²SCAN+rVV10. Any faces with which it leaves its phase are passed over, so its faces needn't be those that it has at other thicknesses.", "r²SCAN+rVV10": 2.121, "r²SCAN": 1.897, "PBEsol": 1.81, "LDA": 2.072, "one-shot HSE06": 1.772, "HSE06": 1.769}], "agreement": {"margin": 0.02, "all methods": {"on_each_member's_sign": {"agree": 3, "disagree": 0}, "on_each_pair's_order": {"agree": 3, "disagree": 0}}, "r²SCAN against r²SCAN+rVV10": {"on_each_member's_sign": {"agree": 3, "disagree": 0}, "on_each_pair's_order": {"agree": 3, "disagree": 0}, "mean_difference": -0.224, "mean_absolute_difference_as_percent_of_the_mean_size": 10.5, "mean_absolute_difference_in_changes_between_members_as_percent_of_their_mean_size": 8.1}, "PBEsol against r²SCAN+rVV10": {"on_each_member's_sign": {"agree": 3, "disagree": 0}, "on_each_pair's_order": {"agree": 3, "disagree": 0}, "mean_difference": -0.315, "mean_absolute_difference_as_percent_of_the_mean_size": 14.8, "mean_absolute_difference_in_changes_between_members_as_percent_of_their_mean_size": 19.8}, "LDA against r²SCAN+rVV10": {"on_each_member's_sign": {"agree": 3, "disagree": 0}, "on_each_pair's_order": {"agree": 3, "disagree": 0}, "mean_difference": -0.0523, "mean_absolute_difference_as_percent_of_the_mean_size": 2.5, "mean_absolute_difference_in_changes_between_members_as_percent_of_their_mean_size": 19.8}, "one-shot HSE06 against r²SCAN+rVV10": {"on_each_member's_sign": {"agree": 3, "disagree": 0}, "on_each_pair's_order": {"agree": 3, "disagree": 0}, "mean_difference": -0.352, "mean_absolute_difference_as_percent_of_the_mean_size": 16.5, "mean_absolute_difference_in_changes_between_members_as_percent_of_their_mean_size": 26.1}, "HSE06 against r²SCAN+rVV10": {"on_each_member's_sign": {"agree": 3, "disagree": 0}, "on_each_pair's_order": {"agree": 3, "disagree": 0}, "mean_difference": -0.355, "mean_absolute_difference_as_percent_of_the_mean_size": 16.7, "mean_absolute_difference_in_changes_between_members_as_percent_of_their_mean_size": 28.4}}}, {"quantity": "the film's energy over the compound's usual crystal, in meV per cation", "methods_and_checks": ["Single points, in VASP unless another code is named, on r²SCAN+rVV10 structures that the learned potential PET-MAD searched, at 0 K with static nuclei. One-shot HSE06 is HSE06's energy and levels on r²SCAN+rVV10's orbitals, without self-consistency. r²SCAN+rVV10's bare surface energies, as means over Wulff shapes, against 17 measured on oxides, nearly all by calorimetry on powders: 28% off on average (our mark is 25%), and 7 are too large in size; the changes between them are 79% off (mark 50%), and 37 of 49 go the right way. This missed our marks. The measurements disagree too: monoclinic ZrO2 has 3.45 J/m² by its heat of solution (Radha et al., 2009), and 1.93 by that of adsorbing water (Drazin and Castro, 2015). r²SCAN+rVV10's shifts of the outer atoms, against 18 from diffraction on TiO2, Al2O3, MgO and ZnO: 64% off on average (our mark is 40%), and 12 are too large in size; 16 of 18 have the right sign. This missed our marks. A search with twice the effort, from another seed, found a lower form, by over 0.02 J/m², in 0 of 40 bare films that keep their phase. The largest gain was 0.00 J/m², or 0% of their mean surface energy. The records give the forms so found, but a film with no such start may have missed as much."], "members": [{"member": "HfO2", "note": "A film that we count as having left this phase is 0.49 J/m² lower in r²SCAN+rVV10. Any faces with which it leaves its phase are passed over, so its faces needn't be those that it has at other thicknesses.", "r²SCAN+rVV10": 1846.7, "r²SCAN": 1654.3, "PBEsol": 1567.1, "LDA": 1783.8, "one-shot HSE06": 1531.3, "HSE06": 1527.4}, {"member": "ZrO2", "note": "A film that we count as having left this phase is 0.43 J/m² lower in r²SCAN+rVV10. Any faces with which it leaves its phase are passed over, so its faces needn't be those that it has at other thicknesses.", "r²SCAN+rVV10": 1693.7, "r²SCAN": 1514.0, "PBEsol": 1446.8, "LDA": 1667.5, "one-shot HSE06": 1422.1, "HSE06": 1421.9}, {"member": "Hf0.5Zr0.5O2", "note": "A film that we count as having left this phase is 0.45 J/m² lower in r²SCAN+rVV10. Any faces with which it leaves its phase are passed over, so its faces needn't be those that it has at other thicknesses.", "r²SCAN+rVV10": 1761.4, "r²SCAN": 1575.5, "PBEsol": 1503.0, "LDA": 1720.7, "one-shot HSE06": 1471.0, "HSE06": 1468.8}], "agreement": {"margin": 3.0, "all methods": {"on_each_member's_sign": {"agree": 3, "disagree": 0}, "on_each_pair's_order": {"agree": 3, "disagree": 0}}, "r²SCAN against r²SCAN+rVV10": {"on_each_member's_sign": {"agree": 3, "disagree": 0}, "on_each_pair's_order": {"agree": 3, "disagree": 0}, "mean_difference": -186.0, "mean_absolute_difference_as_percent_of_the_mean_size": 10.5, "mean_absolute_difference_in_changes_between_members_as_percent_of_their_mean_size": 8.3}, "PBEsol against r²SCAN+rVV10": {"on_each_member's_sign": {"agree": 3, "disagree": 0}, "on_each_pair's_order": {"agree": 3, "disagree": 0}, "mean_difference": -262.0, "mean_absolute_difference_as_percent_of_the_mean_size": 14.8, "mean_absolute_difference_in_changes_between_members_as_percent_of_their_mean_size": 21.4}, "LDA against r²SCAN+rVV10": {"on_each_member's_sign": {"agree": 3, "disagree": 0}, "on_each_pair's_order": {"agree": 3, "disagree": 0}, "mean_difference": -43.3, "mean_absolute_difference_as_percent_of_the_mean_size": 2.4, "mean_absolute_difference_in_changes_between_members_as_percent_of_their_mean_size": 24.0}, "one-shot HSE06 against r²SCAN+rVV10": {"on_each_member's_sign": {"agree": 3, "disagree": 0}, "on_each_pair's_order": {"agree": 3, "disagree": 0}, "mean_difference": -292.0, "mean_absolute_difference_as_percent_of_the_mean_size": 16.5, "mean_absolute_difference_in_changes_between_members_as_percent_of_their_mean_size": 28.6}, "HSE06 against r²SCAN+rVV10": {"on_each_member's_sign": {"agree": 3, "disagree": 0}, "on_each_pair's_order": {"agree": 3, "disagree": 0}, "mean_difference": -295.0, "mean_absolute_difference_as_percent_of_the_mean_size": 16.7, "mean_absolute_difference_in_changes_between_members_as_percent_of_their_mean_size": 31.0}}}, {"quantity": "the film's gap, in eV", "methods_and_checks": ["Single points, in VASP unless another code is named, on r²SCAN+rVV10 structures that the learned potential PET-MAD searched, at 0 K with static nuclei. One-shot HSE06 is HSE06's energy and levels on r²SCAN+rVV10's orbitals, without self-consistency. The crystals' ionisation energies in HSE06, one-shot or self-consistent, against 9 from photoemission on oxides and GaN: 7% off on average (our mark is 10%), and 3 are too large in size; the changes between them are 71% off (mark 50%), and 24 of 27 go the right way. This missed our marks. A search with twice the effort, from another seed, found a lower form, by over 0.02 J/m², in 0 of 40 bare films that keep their phase. The largest gain was 0.00 J/m², or 0% of their mean surface energy. The records give the forms so found, but a film with no such start may have missed as much. One-shot gaps are wider than self-consistent ones by 10% in TiO2, 32% in CeO2, and within 5% of them in our other compounds that had both."], "members": [{"member": "HfO2", "note": "A film that we count as having left this phase is 0.49 J/m² lower in r²SCAN+rVV10. Any faces with which it leaves its phase are passed over, so its faces needn't be those that it has at other thicknesses.", "r²SCAN+rVV10": 3.89, "one-shot HSE06": 5.0, "HSE06": 4.86}, {"member": "ZrO2", "note": "A film that we count as having left this phase is 0.43 J/m² lower in r²SCAN+rVV10. Any faces with which it leaves its phase are passed over, so its faces needn't be those that it has at other thicknesses.", "r²SCAN+rVV10": 3.82, "one-shot HSE06": 5.01, "HSE06": 4.88}, {"member": "Hf0.5Zr0.5O2", "note": "A film that we count as having left this phase is 0.45 J/m² lower in r²SCAN+rVV10. Any faces with which it leaves its phase are passed over, so its faces needn't be those that it has at other thicknesses.", "r²SCAN+rVV10": 3.83, "one-shot HSE06": 5.0, "HSE06": 4.88}], "agreement": {"margin": 0.05, "all methods": {"on_each_member's_sign": {"agree": 3, "disagree": 0}, "on_each_pair's_order": {"agree": 0, "disagree": 0, "too_close_to_tell": 3}}, "one-shot HSE06 against r²SCAN+rVV10": {"on_each_member's_sign": {"agree": 3, "disagree": 0}, "on_each_pair's_order": {"agree": 0, "disagree": 0, "too_close_to_tell": 3}, "mean_difference": 1.16, "mean_absolute_difference_as_percent_of_the_mean_size": 30.1, "mean_absolute_difference_in_changes_between_members_as_percent_of_their_mean_size": null}, "HSE06 against r²SCAN+rVV10": {"on_each_member's_sign": {"agree": 3, "disagree": 0}, "on_each_pair's_order": {"agree": 0, "disagree": 0, "too_close_to_tell": 3}, "mean_difference": 1.03, "mean_absolute_difference_as_percent_of_the_mean_size": 26.7, "mean_absolute_difference_in_changes_between_members_as_percent_of_their_mean_size": null}}}, {"quantity": "the crystal's ionisation energy through the film's faces, as their mean, in eV", "methods_and_checks": ["Single points, in VASP unless another code is named, on r²SCAN+rVV10 structures that the learned potential PET-MAD searched, at 0 K with static nuclei. One-shot HSE06 is HSE06's energy and levels on r²SCAN+rVV10's orbitals, without self-consistency. The crystals' ionisation energies in HSE06, one-shot or self-consistent, against 9 from photoemission on oxides and GaN: 7% off on average (our mark is 10%), and 3 are too large in size; the changes between them are 71% off (mark 50%), and 24 of 27 go the right way. This missed our marks. A search with twice the effort, from another seed, found a lower form, by over 0.02 J/m², in 0 of 40 bare films that keep their phase. The largest gain was 0.00 J/m², or 0% of their mean surface energy. The records give the forms so found, but a film with no such start may have missed as much. One-shot gaps are wider than self-consistent ones by 10% in TiO2, 32% in CeO2, and within 5% of them in our other compounds that had both."], "members": [{"member": "HfO2", "note": "A film that we count as having left this phase is 0.49 J/m² lower in r²SCAN+rVV10. Any faces with which it leaves its phase are passed over, so its faces needn't be those that it has at other thicknesses.", "r²SCAN+rVV10": 7.42, "one-shot HSE06": 8.16, "HSE06": 8.15}, {"member": "ZrO2", "note": "A film that we count as having left this phase is 0.43 J/m² lower in r²SCAN+rVV10. Any faces with which it leaves its phase are passed over, so its faces needn't be those that it has at other thicknesses.", "r²SCAN+rVV10": 7.22, "one-shot HSE06": 7.96, "HSE06": 7.95}, {"member": "Hf0.5Zr0.5O2", "note": "A film that we count as having left this phase is 0.45 J/m² lower in r²SCAN+rVV10. Any faces with which it leaves its phase are passed over, so its faces needn't be those that it has at other thicknesses.", "r²SCAN+rVV10": 7.33, "one-shot HSE06": 8.07, "HSE06": 8.06}], "agreement": {"margin": 0.05, "all methods": {"on_each_member's_sign": {"agree": 3, "disagree": 0}, "on_each_pair's_order": {"agree": 3, "disagree": 0}}, "one-shot HSE06 against r²SCAN+rVV10": {"on_each_member's_sign": {"agree": 3, "disagree": 0}, "on_each_pair's_order": {"agree": 3, "disagree": 0}, "mean_difference": 0.74, "mean_absolute_difference_as_percent_of_the_mean_size": 10.1, "mean_absolute_difference_in_changes_between_members_as_percent_of_their_mean_size": 0.0}, "HSE06 against r²SCAN+rVV10": {"on_each_member's_sign": {"agree": 3, "disagree": 0}, "on_each_pair's_order": {"agree": 3, "disagree": 0}, "mean_difference": 0.73, "mean_absolute_difference_as_percent_of_the_mean_size": 10.0, "mean_absolute_difference_in_changes_between_members_as_percent_of_their_mean_size": 0.0}}}, {"quantity": "the mean surface stress, in N/m", "methods_and_checks": ["Single points, in VASP unless another code is named, on r²SCAN+rVV10 structures that the learned potential PET-MAD searched, at 0 K with static nuclei. One-shot HSE06 is HSE06's energy and levels on r²SCAN+rVV10's orbitals, without self-consistency. It hasn't been checked against measurements. A search with twice the effort, from another seed, found a lower form, by over 0.02 J/m², in 0 of 40 bare films that keep their phase. The largest gain was 0.00 J/m², or 0% of their mean surface energy. The records give the forms so found, but a film with no such start may have missed as much."], "members": [{"member": "HfO2", "note": "A film that we count as having left this phase is 0.49 J/m² lower in r²SCAN+rVV10. Any faces with which it leaves its phase are passed over, so its faces needn't be those that it has at other thicknesses.", "r²SCAN+rVV10": 1.94}, {"member": "ZrO2", "note": "A film that we count as having left this phase is 0.43 J/m² lower in r²SCAN+rVV10. Any faces with which it leaves its phase are passed over, so its faces needn't be those that it has at other thicknesses.", "r²SCAN+rVV10": 1.75}, {"member": "Hf0.5Zr0.5O2", "note": "A film that we count as having left this phase is 0.45 J/m² lower in r²SCAN+rVV10. Any faces with which it leaves its phase are passed over, so its faces needn't be those that it has at other thicknesses.", "r²SCAN+rVV10": 1.95}]}]}